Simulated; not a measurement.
{"formula": "Na4LiNp3N8", "space_group": "R-3m", "property": "Bader charges", "method": {"name": "r²SCAN, with Bader's analysis of the density", "program": "our DFT code", "known_error": "In our tests on over 100 crystals, our DFT code's and VASP's mean charges of an element differed by 0.01 e in the median, and by about 0.3 e at most, in perchlorates, where our DFT code's match a calculation with all the electrons."}, "notes": ["A Bader charge is not an oxidation state: in a salt it's usually smaller, and in an alloy it also counts how the atoms share the space.", "Our own script averages the atoms' charges, and gives any maximum of the density on a bond between two like atoms of a non-metal or metalloid to those atoms.", "The values leave out spin–orbit coupling.", "The remaining notes are on the crystal's structure and ground state.", "A partly filled 5f shell has several states in r²SCAN, and a calculation can end in one that is up to 0.1 eV per atom above the lowest, with another gap and another ranking of the magnetic orders.", "The ground state's moments on neptunium are the spins alone, without the orbital moments that spin–orbit coupling brings. The real moments on neptunium, and their order, may be quite different, or they may vanish.", "r²SCAN puts the filled 5f levels of neptunium too high and the empty ones too low, so the real gap may be much wider than r²SCAN's.", "With spin–orbit coupling a gap in r²SCAN is usually too narrow, so it needn't be nearer the real one than the gap without.", "r²SCAN can choose the wrong magnetic order, or give one to a crystal that really has none."], "caution": "The crystal's structure or ground state is in some doubt; see the notes after the results.", "structure": {"cell": {"a": 6.803, "c": 16.595}, "sites": [["Na", "3a", 0, 0, 0], ["Na", "9e", 0.5, 0, 0], ["Li", "3b", 0, 0, 0.5], ["Np", "9d", 0.5, 0, 0.5], ["N", "6c", 0, 0, 0.2323], ["N", "18h", 0.1475, 0.8525, 0.1057]], "relaxed_in": "r²SCAN", "starting_structure": "a calculated one from the Alexandria database"}, "values": {"mean_charges_e": {"Na": 0.85, "Li": 0.9, "Np": 2.31, "N": -1.4}, "mean_basin_volumes_Å3": {"Na": 8.9, "Li": 3.7, "Np": 15.3, "N": 17.0}}, "ground_state": {"method": "r²SCAN", "program": "our DFT code", "energy_above_hull_meV_per_atom": 78, "magnetic_order": "antiferromagnetic"}, "notes_on_the_results": {"notes": ["The remaining notes are on the crystal's structure and ground state.", "In its magnetic order, a distortion strains the crystal by up to 2.6% and shifts atoms by up to 0.10 Å, which is averaged out in the structure that is given."]}, "run_times": {"this_property": ["Our DFT code, r²SCAN single point with Bader charges (32 atoms, 108 k-points, spin-polarised): 82 s on 16 vCPUs (Intel Xeon)."]}}